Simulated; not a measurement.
{"formula": "Nb3Fe8Ga", "space_group": "P3m1", "property": "plasma frequency and Fermi velocity", "method": {"name": "r²SCAN", "program": "The DFT code and BoltzTraP2 26.3.1", "known_error": "In our tests on 28 metals, its plasma frequencies missed the measured ones by 13% in the median and were mostly too high, most of all in the magnets Fe and FeSn, at 1.7 and 2.6 times the measured."}, "notes": ["BoltzTraP2 interpolated the bands from 173 irreducible k-points. The sums over the Fermi surface are at 300 K, without spin–orbit coupling. The plasma frequency is Drude's, unscreened. All electrons are taken to have one mean free path λ, which isn't calculated. Correlations that make electrons heavier are left out.", "These are the figures of the magnetic order that is given, and can change much with that order.", "The remaining notes are on the crystal's structure and ground state.", "r²SCAN puts the magnetic metals Cr, Fe and Co too low in energy beside many of their compounds, so one that has been made can seem unstable, most of all where that element is among its competing phases.", "r²SCAN can give a metal moments that are too large, or that the real one lacks, and can choose the wrong order."], "caution": "The crystal's structure or ground state is in some doubt; see the notes after the results.", "values": {"plasma_frequency_eV": 2.04, "rms_fermi_velocity_1e5_m_per_s": 1.68, "resistivity_times_mean_free_path_1e-16_ohm_m2": 22.1, "spin_polarisation_of_current_percent": -27}, "structure": {"cell": {"a": 4.852, "c": 7.876}, "sites": [["Nb", "1a", 0, 0, 0], ["Nb", "1a", 0, 0, 0.385], ["Nb", "1b", "1/3", "2/3", 0.5092], ["Fe", "1c", "2/3", "1/3", 0.4429], ["Fe", "1c", "2/3", "1/3", 0.9426], ["Fe", "3d", 0.4972, 0.5028, 0.1933], ["Fe", "3d", 0.8347, 0.1653, 0.694], ["Ga", "1b", "1/3", "2/3", 0.8847]], "relaxed_in": "r²SCAN", "starting_structure": "a calculated one, made by putting other elements into a structure from the Materials Project or the Crystallography Open Database and relaxing it with the learned potential PET-OMat"}, "ground_state": {"method": "r²SCAN", "program": "dft", "energy_above_hull_meV_per_atom": 77, "magnetic_order": "ferrimagnetic", "kind_of_order_is_decided_in_this_method": false}, "notes_on_the_results": {"notes": ["The resistivity times λ is 22.4 × 10⁻¹⁶ Ω m² in the ab plane and 21.5 along c, with a harmonic mean of 22.1.", "The mean plasma frequency is 1.23 eV for the majority spin and 1.62 eV for the minority spin, which add in squares. In these sums the two spins have 0.46 and 0.29 states per eV and atom, with root-mean-square velocities of 1.30 and 2.15 × 10⁵ m/s. With one relaxation time, the current's spin polarisation is 27%, in favour of the minority spin.", "The remaining notes are on the crystal's structure and ground state.", "Another structure of this formula, one from Alexandria in space group R3m, lies 15 meV per atom below the crystal.", "The magnetic order is undecided, since the lowest states are too close to rank with confidence."]}, "run_times": {"this_property": ["r²SCAN single point with band energies, 3 runs (12 atoms, 800 k-points, spin-polarised): from 39 s (bands at 69 k-points) to 95 s (bands at 320 k-points) on 16 vCPUs (AMD EPYC), summing to 3.1 min.", "BoltzTraP2, band interpolation and Boltzmann transport, 2 runs (12 atoms): 6 s (17 bands, 69 irreducible k-points) and 7 s (18 bands, 173 irreducible k-points) on 4 vCPUs (AMD EPYC).", "Together these used 51 vCPU-minutes."]}}